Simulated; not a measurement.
{"formula": "Li2(OH)I", "space_group": "Pnma", "property": "orbital make-up of the electronic states", "method": {"name": "r²SCAN, with Löwdin's projections of the states", "program": "our DFT code", "known_error": "In our tests on 61 crystals, our DFT code and VASP agreed within 0.05 eV on a centre and 1 point on a share nine times in ten, but another choice of orbitals often changes a share by 10 to 60% of itself, and typically moves a centre by 0.1 eV, or by 0.3 for an early metal's d and 0.7 for a metal's p."}, "notes": ["Our DFT code projects the states on free atoms' orbitals, made orthogonal by Löwdin's method, and our own script averages over energy, so counts and shares are approximate.", "A shell's centre is the mean energy of the middle 80% of its filled states, over all its element's atoms, and its marks are the means around their 10% and 90% points. Its count includes its share of the bonds, so a formally empty shell has one too.", "What a shell has below the lowest energy that is counted, as in the 2s bands of N, O and F, is left out, so its count can be short.", "Energies are from the valence-band top, and states are counted down to −12 eV. A shell may have gaps between its marks, so its centre is a mean and needn't be a level. Weight in a distant band can pull a mark far out, and the centre too.", "The shares of the highest filled and the lowest empty state are means over any states that are degenerate with them. Those within 0.3 eV can differ, since a flatter band nearby can outweigh that state.", "These states are calculated without spin–orbit coupling, which would split I 5p.", "The remaining notes are on the crystal's structure and ground state.", "The gap in r²SCAN is typically 20 to 30% too narrow, by our tests.", "With spin–orbit coupling a gap in r²SCAN is usually too narrow, so it needn't be nearer the real one than the gap without."], "caution": "Some of these results are doubtful; see the notes after them.", "values": {"filled_shells": {"O 2p": {"electrons_per_atom": 5.3, "centre_eV": -2.6, "lower_mark_eV": -5.2, "upper_mark_eV": -1.1}, "H 1s": {"electrons_per_atom": 0.3, "centre_eV": -5.15, "lower_mark_eV": -5.2, "upper_mark_eV": -4.6}, "I 5p": {"electrons_per_atom": 5.7, "centre_eV": -0.65, "lower_mark_eV": -1.5, "upper_mark_eV": -0.1}}, "shares_within_0.3_eV_of_the_valence_band_top_percent": {"I 5p": 94, "O 2p": 4, "the rest": 2}, "shares_within_0.3_eV_of_the_conduction_band_bottom_percent": {"H 1s": 4, "I 5p": 2, "O 2p": 1, "the rest": 93}, "shares_of_the_highest_filled_state_percent": {"I 5p": 96, "O 2p": 3, "the rest": 2}, "shares_of_the_lowest_empty_state_percent": {"H 1s": 3, "the rest": 96}}, "structure": {"cell": {"a": 10.335, "b": 5.556, "c": 6.664}, "sites": [["Li", "8d", 0.1095, 0.0004, 0.061], ["O", "4c", 0.4804, 0.25, 0.4177], ["H", "4c", 0.4499, 0.25, 0.2804], ["I", "4c", 0.3258, 0.25, 0.9154]], "relaxed_in": "r²SCAN", "starting_structure": "a calculated one from the Materials Project"}, "ground_state": {"method": "r²SCAN", "program": "our DFT code", "energy_above_hull_meV_per_atom": 0, "magnetic_order": "none"}, "notes_on_the_results": {"notes": ["The rest of the states lies in shells that aren't named, such as most elements' outer s, or in no orbital, as between the atoms. At the conduction-band bottom it is so large that the named shells are a poor description. Most metals' empty p shells aren't projected on, so their neighbours' counts and shares take in part of that weight.", "The remaining notes are on the crystal's structure and ground state.", "The competing phase LiI in space group P6_3mc has its ions in tetrahedra, and isn't the usual form, which is rock salt."]}, "run_times": {"this_property": ["Our DFT code, r²SCAN single point with density of states (20 atoms, 60 k-points, 540-point k-mesh for the density of states): 24 s on 16 vCPUs (AMD EPYC)."]}}